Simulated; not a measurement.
{"formula": "SrCaAsI", "space_group": "R3m", "property": "Bader charges", "method": {"name": "r²SCAN+rVV10, with Bader's analysis of the density", "program": "our DFT code", "known_error": "In our tests on over 100 crystals, our DFT code's and VASP's mean charges of an element differed by 0.01 e in the median, and by about 0.3 e at most, in perchlorates, where our DFT code's match a calculation with all the electrons."}, "notes": ["A Bader charge is not an oxidation state: in a salt it's usually smaller, and in an alloy it also counts how the atoms share the space.", "Our own script averages the atoms' charges, and gives any maximum of the density on a bond between two like atoms of a non-metal or metalloid to those atoms.", "The values leave out spin–orbit coupling.", "The remaining notes are on the crystal's structure and ground state.", "The gap in r²SCAN+rVV10 is typically 20 to 30% too narrow, by our tests."], "values": {"mean_charges_e": {"Sr": 1.44, "Ca": 1.45, "As": -2.03, "I": -0.86}, "mean_basin_volumes_Å3": {"Sr": 20.6, "Ca": 15.3, "As": 44.7, "I": 50.9}}, "structure": {"cell": {"a": 4.475, "c": 22.756}, "sites": [["Sr", "3a", 0, 0, 0], ["Ca", "3a", 0, 0, 0.4649], ["As", "3a", 0, 0, 0.7379], ["I", "3a", 0, 0, 0.2302]], "relaxed_in": "r²SCAN+rVV10", "starting_structure": "a calculated one from the Open Quantum Materials Database"}, "ground_state": {"method": "r²SCAN+rVV10", "program": "our DFT code", "energy_above_hull_meV_per_atom": 6, "magnetic_order": "none"}, "run_times": {"this_property": ["Our DFT code, r²SCAN+rVV10 single point with Bader charges (4 atoms, 338 k-points): 19 s on 4 vCPUs (Intel Xeon)."]}}